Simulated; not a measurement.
{"series": "Core levels of the products of the adsorption of AlMe2(OiPr) on Ru(0001)", "what_changes": "how the surface is ended", "about": "These values are gathered from the members' own records, and the series may have further members that aren't given here. A pair of members is compared in the methods that have both. The methods disagree on it if two put it in opposite orders, each by more than any stated margin, and it's otherwise too close to tell if one is within that margin. Signs are counted likewise. A percentage is null where the mean size is within the margin. Agreement between methods doesn't show that they're right.", "quantities": [{"quantity": "Al 2p3/2 binding energy from the Fermi level, in eV", "methods_and_checks": ["Plane-wave PAW DFT in VASP 6.6.1, as the difference of total energies with and without a core hole, corrected on a surface for the hole's periodic images. Each functional takes the same structure, which r²SCAN+rVV10 in our DFT code relaxed, mostly from a learned potential's proposal. Each element's binding energies are tied to one measured line, so the functionals' agreement on their size shows little, and it's their changes between members that test them. The runs have a frozen core, and on our test molecules r²SCAN's 2p shifts of Al, Si, P and S were on average 6 to 7% larger than all-electron PySCF's, by up to 0.6 eV, and some metals' were off by as large a share or more. A small shift whose initial- and final-state parts nearly cancel can be off by a larger one. A member with unlike atoms of an element gives the sort that its note names. Unless the quantity names an element, that atom can be of another element from one member to the next, as the one that binds comes first. Outside metals each face has its own zero, its vacuum level, so a change of binding energy between faces includes that of their potentials, and spectra wouldn't show it as it stands. Members can differ in their site and coverage, and their own records have the known errors."], "members": [{"member": "bare Ru(0001)", "note": "2p3/2 of Al in C4H10AlO, bonded to O and C, and to 2 Ru of the surface; its sort is unchecked against measurements", "r²SCAN": 72.5, "RPBE": 72.56, "PBEsol": 72.54}, {"member": "Ru(0001), with a full layer of H in fcc hollows", "note": "2p3/2 of Al in C4H10AlO, bonded to O and C, and to 2 Ru of the surface; its sort is unchecked against measurements", "r²SCAN": 72.51, "RPBE": 72.57, "PBEsol": 72.52}], "agreement": {"margin": 0.1, "all methods": {"on_each_member's_sign": {"agree": 2, "disagree": 0}, "on_each_pair's_order": {"agree": 0, "disagree": 0, "too_close_to_tell": 1}}, "RPBE against r²SCAN": {"on_each_member's_sign": {"agree": 2, "disagree": 0}, "on_each_pair's_order": {"agree": 0, "disagree": 0, "too_close_to_tell": 1}, "mean_difference": 0.06, "mean_absolute_difference_as_percent_of_the_mean_size": 0.1, "mean_absolute_difference_in_changes_between_members_as_percent_of_their_mean_size": null}, "PBEsol against r²SCAN": {"on_each_member's_sign": {"agree": 2, "disagree": 0}, "on_each_pair's_order": {"agree": 0, "disagree": 0, "too_close_to_tell": 1}, "mean_difference": 0.025, "mean_absolute_difference_as_percent_of_the_mean_size": 0.0, "mean_absolute_difference_in_changes_between_members_as_percent_of_their_mean_size": null}}}, {"quantity": "shift from free AlMe2(OiPr)'s Al bonded to O and 2 C, in eV", "methods_and_checks": ["Plane-wave PAW DFT in VASP 6.6.1, as the difference of total energies with and without a core hole, corrected on a surface for the hole's periodic images. Each functional takes the same structure, which r²SCAN+rVV10 in our DFT code relaxed, mostly from a learned potential's proposal. Each element's binding energies are tied to one measured line, so the functionals' agreement on their size shows little, and it's their changes between members that test them. The runs have a frozen core, and on our test molecules r²SCAN's 2p shifts of Al, Si, P and S were on average 6 to 7% larger than all-electron PySCF's, by up to 0.6 eV, and some metals' were off by as large a share or more. A small shift whose initial- and final-state parts nearly cancel can be off by a larger one. A member with unlike atoms of an element gives the sort that its note names. Unless the quantity names an element, that atom can be of another element from one member to the next, as the one that binds comes first. Outside metals each face has its own zero, its vacuum level, so a change of binding energy between faces includes that of their potentials, and spectra wouldn't show it as it stands. Members can differ in their site and coverage, and their own records have the known errors."], "members": [{"member": "bare Ru(0001)", "note": "2p3/2 of Al in C4H10AlO, bonded to O and C, and to 2 Ru of the surface; counted from free AlMe2(OiPr)'s Al bonded to O and 2 C; its sort is unchecked against measurements", "r²SCAN": -1.89, "RPBE": -1.92, "PBEsol": -1.66}, {"member": "Ru(0001), with a full layer of H in fcc hollows", "note": "2p3/2 of Al in C4H10AlO, bonded to O and C, and to 2 Ru of the surface; counted from free AlMe2(OiPr)'s Al bonded to O and 2 C; its sort is unchecked against measurements", "r²SCAN": -1.92, "RPBE": -1.94, "PBEsol": -1.83}], "agreement": {"margin": 0.1, "all methods": {"on_each_member's_sign": {"agree": 2, "disagree": 0}, "on_each_pair's_order": {"agree": 0, "disagree": 0, "too_close_to_tell": 1}}, "RPBE against r²SCAN": {"on_each_member's_sign": {"agree": 2, "disagree": 0}, "on_each_pair's_order": {"agree": 0, "disagree": 0, "too_close_to_tell": 1}, "mean_difference": -0.025, "mean_absolute_difference_as_percent_of_the_mean_size": 1.3, "mean_absolute_difference_in_changes_between_members_as_percent_of_their_mean_size": null}, "PBEsol against r²SCAN": {"on_each_member's_sign": {"agree": 2, "disagree": 0}, "on_each_pair's_order": {"agree": 0, "disagree": 0, "too_close_to_tell": 1}, "mean_difference": 0.16, "mean_absolute_difference_as_percent_of_the_mean_size": 8.4, "mean_absolute_difference_in_changes_between_members_as_percent_of_their_mean_size": null}}}, {"quantity": "O 1s binding energy from the Fermi level, in eV", "methods_and_checks": ["Plane-wave PAW DFT in VASP 6.6.1, as the difference of total energies with and without a core hole, corrected on a surface for the hole's periodic images. Each functional takes the same structure, which r²SCAN+rVV10 in our DFT code relaxed, mostly from a learned potential's proposal. Each element's binding energies are tied to one measured line, so the functionals' agreement on their size shows little, and it's their changes between members that test them. The runs have a frozen core, and on our test molecules r²SCAN's 2p shifts of Al, Si, P and S were on average 6 to 7% larger than all-electron PySCF's, by up to 0.6 eV, and some metals' were off by as large a share or more. A small shift whose initial- and final-state parts nearly cancel can be off by a larger one. A member with unlike atoms of an element gives the sort that its note names. Unless the quantity names an element, that atom can be of another element from one member to the next, as the one that binds comes first. Outside metals each face has its own zero, its vacuum level, so a change of binding energy between faces includes that of their potentials, and spectra wouldn't show it as it stands. Members can differ in their site and coverage, and their own records have the known errors."], "members": [{"member": "bare Ru(0001)", "note": "1s of O in C4H10AlO, bonded to C and Al, and to Ru of the surface; its sort is unchecked against measurements", "r²SCAN": 531.12, "RPBE": 531.12, "PBEsol": 531.27}, {"member": "Ru(0001), with a full layer of H in fcc hollows", "note": "1s of O in C4H10AlO, bonded to C and Al, and to Ru of the surface; its sort is unchecked against measurements", "r²SCAN": 530.71, "RPBE": 530.72, "PBEsol": 530.89}], "agreement": {"margin": 0.1, "all methods": {"on_each_member's_sign": {"agree": 2, "disagree": 0}, "on_each_pair's_order": {"agree": 1, "disagree": 0}}, "RPBE against r²SCAN": {"on_each_member's_sign": {"agree": 2, "disagree": 0}, "on_each_pair's_order": {"agree": 1, "disagree": 0}, "mean_difference": 0.005, "mean_absolute_difference_as_percent_of_the_mean_size": 0.0, "mean_absolute_difference_in_changes_between_members_as_percent_of_their_mean_size": 2.4}, "PBEsol against r²SCAN": {"on_each_member's_sign": {"agree": 2, "disagree": 0}, "on_each_pair's_order": {"agree": 1, "disagree": 0}, "mean_difference": 0.165, "mean_absolute_difference_as_percent_of_the_mean_size": 0.0, "mean_absolute_difference_in_changes_between_members_as_percent_of_their_mean_size": 7.3}}}, {"quantity": "shift from free AlMe2(OiPr)'s O bonded to C and Al, in eV", "methods_and_checks": ["Plane-wave PAW DFT in VASP 6.6.1, as the difference of total energies with and without a core hole, corrected on a surface for the hole's periodic images. Each functional takes the same structure, which r²SCAN+rVV10 in our DFT code relaxed, mostly from a learned potential's proposal. Each element's binding energies are tied to one measured line, so the functionals' agreement on their size shows little, and it's their changes between members that test them. The runs have a frozen core, and on our test molecules r²SCAN's 2p shifts of Al, Si, P and S were on average 6 to 7% larger than all-electron PySCF's, by up to 0.6 eV, and some metals' were off by as large a share or more. A small shift whose initial- and final-state parts nearly cancel can be off by a larger one. A member with unlike atoms of an element gives the sort that its note names. Unless the quantity names an element, that atom can be of another element from one member to the next, as the one that binds comes first. Outside metals each face has its own zero, its vacuum level, so a change of binding energy between faces includes that of their potentials, and spectra wouldn't show it as it stands. Members can differ in their site and coverage, and their own records have the known errors."], "members": [{"member": "bare Ru(0001)", "note": "1s of O in C4H10AlO, bonded to C and Al, and to Ru of the surface; counted from free AlMe2(OiPr)'s O bonded to C and Al; its sort is unchecked against measurements", "r²SCAN": -0.63, "RPBE": -0.71, "PBEsol": -0.48}, {"member": "Ru(0001), with a full layer of H in fcc hollows", "note": "1s of O in C4H10AlO, bonded to C and Al, and to Ru of the surface; counted from free AlMe2(OiPr)'s O bonded to C and Al; its sort is unchecked against measurements", "r²SCAN": -1.09, "RPBE": -1.14, "PBEsol": -1.0}], "agreement": {"margin": 0.1, "all methods": {"on_each_member's_sign": {"agree": 2, "disagree": 0}, "on_each_pair's_order": {"agree": 1, "disagree": 0}}, "RPBE against r²SCAN": {"on_each_member's_sign": {"agree": 2, "disagree": 0}, "on_each_pair's_order": {"agree": 1, "disagree": 0}, "mean_difference": -0.065, "mean_absolute_difference_as_percent_of_the_mean_size": 7.6, "mean_absolute_difference_in_changes_between_members_as_percent_of_their_mean_size": 6.5}, "PBEsol against r²SCAN": {"on_each_member's_sign": {"agree": 2, "disagree": 0}, "on_each_pair's_order": {"agree": 1, "disagree": 0}, "mean_difference": 0.12, "mean_absolute_difference_as_percent_of_the_mean_size": 14.0, "mean_absolute_difference_in_changes_between_members_as_percent_of_their_mean_size": 13.0}}}, {"quantity": "C 1s binding energy from the Fermi level, in eV", "methods_and_checks": ["Plane-wave PAW DFT in VASP 6.6.1, as the difference of total energies with and without a core hole, corrected on a surface for the hole's periodic images. Each functional takes the same structure, which r²SCAN+rVV10 in our DFT code relaxed, mostly from a learned potential's proposal. Each element's binding energies are tied to one measured line, so the functionals' agreement on their size shows little, and it's their changes between members that test them. The runs have a frozen core, and on our test molecules r²SCAN's 2p shifts of Al, Si, P and S were on average 6 to 7% larger than all-electron PySCF's, by up to 0.6 eV, and some metals' were off by as large a share or more. A small shift whose initial- and final-state parts nearly cancel can be off by a larger one. A member with unlike atoms of an element gives the sort that its note names. Unless the quantity names an element, that atom can be of another element from one member to the next, as the one that binds comes first. Outside metals each face has its own zero, its vacuum level, so a change of binding energy between faces includes that of their potentials, and spectra wouldn't show it as it stands. Members can differ in their site and coverage, and their own records have the known errors."], "members": [{"member": "bare Ru(0001)", "note": "1s of C in CH3, bonded to 3 H, and to 3 Ru of the surface; its sort is unchecked against measurements", "r²SCAN": 284.15, "RPBE": 284.22, "PBEsol": 284.27}, {"member": "Ru(0001), with a full layer of H in fcc hollows", "note": "1s of C in C4H10AlO, bonded to H, O and 2 C; its sort is unchecked against measurements", "r²SCAN": 285.95, "RPBE": 285.94, "PBEsol": 285.97}]}, {"quantity": "shift from free AlMe2(OiPr)'s C bonded to 3 H and Al, in eV", "methods_and_checks": ["Plane-wave PAW DFT in VASP 6.6.1, as the difference of total energies with and without a core hole, corrected on a surface for the hole's periodic images. Each functional takes the same structure, which r²SCAN+rVV10 in our DFT code relaxed, mostly from a learned potential's proposal. Each element's binding energies are tied to one measured line, so the functionals' agreement on their size shows little, and it's their changes between members that test them. The runs have a frozen core, and on our test molecules r²SCAN's 2p shifts of Al, Si, P and S were on average 6 to 7% larger than all-electron PySCF's, by up to 0.6 eV, and some metals' were off by as large a share or more. A small shift whose initial- and final-state parts nearly cancel can be off by a larger one. A member with unlike atoms of an element gives the sort that its note names. Unless the quantity names an element, that atom can be of another element from one member to the next, as the one that binds comes first. Outside metals each face has its own zero, its vacuum level, so a change of binding energy between faces includes that of their potentials, and spectra wouldn't show it as it stands. Members can differ in their site and coverage, and their own records have the known errors."], "members": [{"member": "bare Ru(0001)", "note": "1s of C in CH3, bonded to 3 H, and to 3 Ru of the surface; counted from free AlMe2(OiPr)'s C bonded to 3 H and Al; its sort is unchecked against measurements", "r²SCAN": -0.38, "RPBE": -0.48, "PBEsol": -0.23}, {"member": "Ru(0001), with a full layer of H in fcc hollows", "note": "1s of C in C4H10AlO, bonded to 3 H and Al; counted from free AlMe2(OiPr)'s C bonded to 3 H and Al; its sort is unchecked against measurements", "r²SCAN": -1.26, "RPBE": -1.32, "PBEsol": -1.24}], "agreement": {"margin": 0.1, "all methods": {"on_each_member's_sign": {"agree": 2, "disagree": 0}, "on_each_pair's_order": {"agree": 1, "disagree": 0}}, "RPBE against r²SCAN": {"on_each_member's_sign": {"agree": 2, "disagree": 0}, "on_each_pair's_order": {"agree": 1, "disagree": 0}, "mean_difference": -0.08, "mean_absolute_difference_as_percent_of_the_mean_size": 9.8, "mean_absolute_difference_in_changes_between_members_as_percent_of_their_mean_size": 4.5}, "PBEsol against r²SCAN": {"on_each_member's_sign": {"agree": 2, "disagree": 0}, "on_each_pair's_order": {"agree": 1, "disagree": 0}, "mean_difference": 0.085, "mean_absolute_difference_as_percent_of_the_mean_size": 10.4, "mean_absolute_difference_in_changes_between_members_as_percent_of_their_mean_size": 14.8}}}, {"quantity": "shift from free AlMe2(OiPr)'s C bonded to H, O and 2 C, in eV", "methods_and_checks": ["Plane-wave PAW DFT in VASP 6.6.1, as the difference of total energies with and without a core hole, corrected on a surface for the hole's periodic images. Each functional takes the same structure, which r²SCAN+rVV10 in our DFT code relaxed, mostly from a learned potential's proposal. Each element's binding energies are tied to one measured line, so the functionals' agreement on their size shows little, and it's their changes between members that test them. The runs have a frozen core, and on our test molecules r²SCAN's 2p shifts of Al, Si, P and S were on average 6 to 7% larger than all-electron PySCF's, by up to 0.6 eV, and some metals' were off by as large a share or more. A small shift whose initial- and final-state parts nearly cancel can be off by a larger one. A member with unlike atoms of an element gives the sort that its note names. Unless the quantity names an element, that atom can be of another element from one member to the next, as the one that binds comes first. Outside metals each face has its own zero, its vacuum level, so a change of binding energy between faces includes that of their potentials, and spectra wouldn't show it as it stands. Members can differ in their site and coverage, and their own records have the known errors."], "members": [{"member": "bare Ru(0001)", "note": "1s of C in C4H10AlO, bonded to H, O and 2 C; counted from free AlMe2(OiPr)'s C bonded to H, O and 2 C; its sort is unchecked against measurements", "r²SCAN": -0.88, "RPBE": -1.0, "PBEsol": -0.84}, {"member": "Ru(0001), with a full layer of H in fcc hollows", "note": "1s of C in C4H10AlO, bonded to H, O and 2 C; counted from free AlMe2(OiPr)'s C bonded to H, O and 2 C; its sort is unchecked against measurements", "r²SCAN": -0.95, "RPBE": -1.01, "PBEsol": -0.94}], "agreement": {"margin": 0.1, "all methods": {"on_each_member's_sign": {"agree": 2, "disagree": 0}, "on_each_pair's_order": {"agree": 0, "disagree": 0, "too_close_to_tell": 1}}, "RPBE against r²SCAN": {"on_each_member's_sign": {"agree": 2, "disagree": 0}, "on_each_pair's_order": {"agree": 0, "disagree": 0, "too_close_to_tell": 1}, "mean_difference": -0.09, "mean_absolute_difference_as_percent_of_the_mean_size": 9.8, "mean_absolute_difference_in_changes_between_members_as_percent_of_their_mean_size": null}, "PBEsol against r²SCAN": {"on_each_member's_sign": {"agree": 2, "disagree": 0}, "on_each_pair's_order": {"agree": 0, "disagree": 0, "too_close_to_tell": 1}, "mean_difference": 0.025, "mean_absolute_difference_as_percent_of_the_mean_size": 2.7, "mean_absolute_difference_in_changes_between_members_as_percent_of_their_mean_size": null}}}, {"quantity": "shift from free AlMe2(OiPr)'s C bonded to 3 H and C, in eV", "methods_and_checks": ["Plane-wave PAW DFT in VASP 6.6.1, as the difference of total energies with and without a core hole, corrected on a surface for the hole's periodic images. Each functional takes the same structure, which r²SCAN+rVV10 in our DFT code relaxed, mostly from a learned potential's proposal. Each element's binding energies are tied to one measured line, so the functionals' agreement on their size shows little, and it's their changes between members that test them. The runs have a frozen core, and on our test molecules r²SCAN's 2p shifts of Al, Si, P and S were on average 6 to 7% larger than all-electron PySCF's, by up to 0.6 eV, and some metals' were off by as large a share or more. A small shift whose initial- and final-state parts nearly cancel can be off by a larger one. A member with unlike atoms of an element gives the sort that its note names. Unless the quantity names an element, that atom can be of another element from one member to the next, as the one that binds comes first. Outside metals each face has its own zero, its vacuum level, so a change of binding energy between faces includes that of their potentials, and spectra wouldn't show it as it stands. Members can differ in their site and coverage, and their own records have the known errors."], "members": [{"member": "bare Ru(0001)", "note": "1s of C in C4H10AlO, bonded to 3 H and C; counted from free AlMe2(OiPr)'s C bonded to 3 H and C; its own record has a doubt; its sort is unchecked against measurements", "r²SCAN": -0.33, "RPBE": -0.44, "PBEsol": -0.3}, {"member": "Ru(0001), with a full layer of H in fcc hollows", "note": "1s of C in C4H10AlO, bonded to 3 H and C; counted from free AlMe2(OiPr)'s C bonded to 3 H and C; its own record has a doubt; its sort is unchecked against measurements. With a hole in every cell the work function is under 2 eV, so the species probably draws too many electrons.", "r²SCAN": -0.64, "RPBE": -0.67, "PBEsol": -0.63}], "agreement": {"margin": 0.1, "all methods": {"on_each_member's_sign": {"agree": 2, "disagree": 0}, "on_each_pair's_order": {"agree": 1, "disagree": 0}}, "RPBE against r²SCAN": {"on_each_member's_sign": {"agree": 2, "disagree": 0}, "on_each_pair's_order": {"agree": 1, "disagree": 0}, "mean_difference": -0.07, "mean_absolute_difference_as_percent_of_the_mean_size": 14.4, "mean_absolute_difference_in_changes_between_members_as_percent_of_their_mean_size": 25.8}, "PBEsol against r²SCAN": {"on_each_member's_sign": {"agree": 2, "disagree": 0}, "on_each_pair's_order": {"agree": 1, "disagree": 0}, "mean_difference": 0.02, "mean_absolute_difference_as_percent_of_the_mean_size": 4.1, "mean_absolute_difference_in_changes_between_members_as_percent_of_their_mean_size": 6.5}}}, {"quantity": "shift from the substrate's own line, of a surface atom that the species has changed, in eV", "methods_and_checks": ["Plane-wave PAW DFT in VASP 6.6.1, as the difference of total energies with and without a core hole, corrected on a surface for the hole's periodic images. Each functional takes the same structure, which r²SCAN+rVV10 in our DFT code relaxed, mostly from a learned potential's proposal. Each element's binding energies are tied to one measured line, so the functionals' agreement on their size shows little, and it's their changes between members that test them. The runs have a frozen core, and on our test molecules r²SCAN's 2p shifts of Al, Si, P and S were on average 6 to 7% larger than all-electron PySCF's, by up to 0.6 eV, and some metals' were off by as large a share or more. A small shift whose initial- and final-state parts nearly cancel can be off by a larger one. A member with unlike atoms of an element gives the sort that its note names. Unless the quantity names an element, that atom can be of another element from one member to the next, as the one that binds comes first. Outside metals each face has its own zero, its vacuum level, so a change of binding energy between faces includes that of their potentials, and spectra wouldn't show it as it stands. Members can differ in their site and coverage, and their own records have the known errors."], "members": [{"member": "bare Ru(0001)", "note": "3d5/2 of surface Ru bonded to 9 Ru, and to O of the species; its sort is unchecked against measurements", "r²SCAN": -0.07, "RPBE": -0.07, "PBEsol": -0.05}, {"member": "Ru(0001), with a full layer of H in fcc hollows", "note": "3d5/2 of surface Ru bonded to 2 H and 9 Ru, and to O of the species; its sort is unchecked against measurements", "r²SCAN": -0.02, "RPBE": -0.02, "PBEsol": -0.02}], "agreement": {"margin": 0.1, "all methods": {"on_each_member's_sign": {"agree": 0, "disagree": 0, "too_close_to_tell": 2}, "on_each_pair's_order": {"agree": 0, "disagree": 0, "too_close_to_tell": 1}}, "RPBE against r²SCAN": {"on_each_member's_sign": {"agree": 0, "disagree": 0, "too_close_to_tell": 2}, "on_each_pair's_order": {"agree": 0, "disagree": 0, "too_close_to_tell": 1}, "mean_difference": 0.0, "mean_absolute_difference_as_percent_of_the_mean_size": null, "mean_absolute_difference_in_changes_between_members_as_percent_of_their_mean_size": null}, "PBEsol against r²SCAN": {"on_each_member's_sign": {"agree": 0, "disagree": 0, "too_close_to_tell": 2}, "on_each_pair's_order": {"agree": 0, "disagree": 0, "too_close_to_tell": 1}, "mean_difference": 0.01, "mean_absolute_difference_as_percent_of_the_mean_size": null, "mean_absolute_difference_in_changes_between_members_as_percent_of_their_mean_size": null}}}]}